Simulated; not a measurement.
{"formula": "TaNb3V", "space_group": "C2/m", "property": "magnetic ground state among collinear orders", "method": {"name": "r²SCAN", "program": "dft", "known_error": "On metals of V to Ni other than oxides and halides in our tests, it told rightly whether a magnet has a net moment or is an antiferromagnet in 82 of 96, made strong magnets' net moments 14% too large on average, and gave moments to 13 of 22 that have no magnetic order. Its competing phases and elements may have used any of our builds. Put on one zero, their energies agreed within 0.13 meV per atom in nine of ten, but about one magnetic run in fifty ended in another state."}, "notes": ["The moments are spins alone, and a site's is that within a sphere whose radius is about 0.4 of its atom's shortest bond.", "A label such as Nb1 counts that element's sites, in the structure's order.", "The values with spin–orbit coupling rest on a further run, with no atom moved and the spins started along c. All the others leave it out.", "Plain r²SCAN's moments in the antiferromagnetic metals that we tested were about right where the measured ones are large, but 1 to 2 μB too high where those are about 2 μB or less. Plain r²SCAN also gives moments, small or large, to many metals that have no magnetic order."], "caution": "Some of these results are doubtful; see the notes after them.", "structure": {"cell": {"a": 9.701, "b": 4.652, "c": 8.019, "beta": 106.32}, "sites": [["Ta", "4i", 0.1525, 0, 0.05], ["Nb", "4i", 0.0545, 0, 0.355], ["Nb", "4i", 0.2489, 0, 0.7405], ["Nb", "4i", 0.4517, 0, 0.1535], ["V", "4i", 0.3498, 0, 0.4482]], "relaxed_in": "r²SCAN", "starting_structure": "a calculated one from the Alexandria database"}, "values": {"magnetic_order": "antiferromagnetic", "kind_of_order_is_decided_in_this_method": true, "net_moment_μB_per_formula_unit": 0.0, "site_moments_μB": {"Ta": [0.05, -0.05], "Nb1": [0.04, -0.04], "Nb2": [0.09, -0.09], "V": [1.58, -1.58]}, "with_spin_orbit": {"sizes_of_spin_moments_μB": {"V": 1.6}}, "without_it_on_the_same_k_points": {"sizes_of_spin_moments_μB": {"V": 1.61}}, "list_of_orders": [{"order": "the ground state's order (spins opposed in all of the V–V pairs at 2.84 Å, all at 3.28 Å and all at 7.20 Å)", "energy_meV_per_magnetic_atom": -50}, {"order": "spins opposed in all of the V–V pairs at 2.84 Å, all at 3.28 Å and none at 7.20 Å", "energy_meV_per_magnetic_atom": -47}, {"order": "spins opposed in none of the V–V pairs at 2.84 Å, all at 3.28 Å and all at 7.20 Å", "energy_meV_per_magnetic_atom": -30}, {"order": "spins opposed in none of the V–V pairs at 2.84 Å, all at 3.28 Å and none at 7.20 Å", "energy_meV_per_magnetic_atom": -15.9}, {"order": "parallel spins (1.2 μB on V)", "energy_meV_per_magnetic_atom": 0}]}, "ground_state": {"method": "r²SCAN", "program": "dft", "energy_above_hull_meV_per_atom": 66}, "notes_on_the_results": {"notes": ["By their coarse meshes of k-points, the list's energies can be several meV off.", "Spins are opposed in all of the V–V pairs at 2.80 Å and in all at 3.28 Å. The spins form alternating (100) layers, 1.9 to 2.8 Å apart.", "This is the lowest state found from 11 collinear starts. The list's distances and energies, per V, are from rougher runs with fewer k-points, on the structure relaxed from parallel spins. With the two compared states relaxed and with the full k-points, this state lies 67 meV per V below parallel spins. The list leaves out further states, from −10.0 up."]}}